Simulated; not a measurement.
{"formula": "Cu2SiSeS2", "space_group": "Imm2", "property": "self-trapping of a carrier as a small polaron", "of": {"carrier": "electron"}, "method": {"name": "r²SCAN supercell at one k-point, searched from several distortions in PBEsol, with the carrier's self-interaction avoided by taking its energy from an orbital of the distorted, neutral cell and its forces from a run with a twentieth of it, and corrected for the cell's size", "program": "VASP 6.6.1, with our DFT code for the permittivities, and pydefect 0.10.1 for the correction", "known_error": "In 34 cases in oxides and halides, of which only three were free holes, it agreed with measurement on whether a carrier traps itself."}, "notes": ["A starting distortion around a single atom was calculated for Si and Cu, and for no other element.", "The remaining notes are on the crystal's structure and ground state.", "r²SCAN puts Cu's and Ag's filled d levels too high, so such a compound's gap is typically 0.6 to 1.1 eV too narrow, and can close."], "caution": "Some of these results are doubtful; see the notes after them.", "structure": {"cell": {"a": 3.745, "b": 11.056, "c": 5.371}, "sites": [["Cu", "4d", 0, 0.3252, 0], ["Si", "2a", 0, 0, 0.0602], ["Se", "2b", 0, 0.5, 0.2856], ["S", "4d", 0, 0.1631, 0.2632]], "relaxed_in": "r²SCAN", "starting_structure": "a calculated one, made by putting other elements into a structure from the Materials Project or the Crystallography Open Database and relaxing it with the learned potential PET-OMat"}, "values": {"trapping_energy_eV": 0.0}, "ground_state": {"method": "r²SCAN", "program": "our DFT code", "energy_above_hull_meV_per_atom": 5, "magnetic_order": "none"}, "notes_on_the_results": {"notes": ["The supercell has 54 atoms, and its images lie 11.1 Å apart. In that cell, at one mean-value k-point, away from Γ, VASP relaxed three starting distortions with PBEsol, in which none bound the electron, and then the likeliest that hadn't stayed localised with r²SCAN. In r²SCAN, at that k-point, the undistorted cell's lowest empty orbital is 42% on Si, 37% on Se, 14% on Cu and 7% on S, counting only what lies within spheres about the atoms, which would miss much of it if it is s-like.", "No self-trapped electron was found. Held on and around one Si (one with 2 S and 2 Se neighbours), it costs 0.6 eV more than a free one in PBEsol. From the likeliest other starting structure it spread too far to count as localised in both functionals, even when the forces that it exerts on the atoms were artificially increased. So the trapping energy is given as 0. A large polaron, wider than the cell, isn't ruled out.", "Another form of this crystal is 5 meV per atom lower, so this one may be unstable to a distortion that this supercell can't hold."]}, "run_times": {"this_property": ["Our DFT code, r²SCAN single point (6 atoms, 72 k-points): 6 s on 4 vCPUs (Intel Xeon 6975P-C).", "Our DFT code, r²SCAN DFPT Γ-point phonons, permittivity and Born charges with their ground state (6 atoms, 320 k-points, further k-points of its own for the field's response): 2.4 min on 4 vCPUs (Intel Xeon 6975P-C).", "pydefect, finite-size charge corrections: 4 s on 4 vCPUs (AMD EPYC)."]}}